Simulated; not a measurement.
{"formula": "BaYAu2", "space_group": "P4/mmm", "property": "orbital make-up of the electronic states", "method": {"name": "r²SCAN, with Löwdin's projections of the states", "program": "our DFT code", "known_error": "In our tests on 61 crystals, our DFT code and VASP agreed within 0.05 eV on a centre and 1 point on a share nine times in ten, but another choice of orbitals often changes a share by 10 to 60% of itself, and typically moves a centre by 0.1 eV, or by 0.3 for an early metal's d and 0.7 for a metal's p."}, "notes": ["Our DFT code projects the states on free atoms' orbitals, made orthogonal by Löwdin's method, and our own script averages over energy, so counts and shares are approximate.", "A shell's centre is the mean energy of the middle 80% of its filled states, over all its element's atoms, and its marks are the means around their 10% and 90% points. Its count includes its share of the bonds, so a formally empty shell has one too.", "Energies are from the Fermi level, and states are counted down to −12 eV, or −17 for Ba 5p and Y 4d. A shell may have gaps between its marks, so its centre is a mean and needn't be a level. Weight in a distant band can pull a mark far out, and the centre too.", "Densities of states are of both spins, and are converged to about 5%, except beside narrow peaks and in dips. Those at the Fermi level are averaged over about 0.1 eV, so beside a steep edge they take in its tail.", "The rest of the states lies in shells that aren't named, such as most elements' outer s, or in no orbital, as between the atoms. Most metals' empty p shells aren't projected on, so their neighbours' counts and shares take in part of that weight.", "The empty d shell of Ba is projected on for the shares, and not for the counts.", "The d shells of Ba and Y are wide enough to take in part of the neighbours' states, so their weight in the filled states and at the Fermi level can be too high.", "These states are calculated without spin–orbit coupling, which would split Au 5d and Ba 5p."], "structure": {"cell": {"a": 3.735, "c": 7.737}, "sites": [["Ba", "1a", 0, 0, 0], ["Y", "1b", 0, 0, 0.5], ["Au", "2h", 0.5, 0.5, 0.3035]], "relaxed_in": "r²SCAN", "starting_structure": "a calculated one from the Alexandria database"}, "values": {"filled_shells": {"Ba 5p": {"electrons_per_atom": 6.0, "centre_eV": -14.19, "lower_mark_eV": -14.7, "upper_mark_eV": -13.7}, "Y 4d": {"electrons_per_atom": 2.3, "centre_eV": -2.63, "lower_mark_eV": -5.6, "upper_mark_eV": -0.2}, "Au 5d": {"electrons_per_atom": 9.7, "centre_eV": -4.83, "lower_mark_eV": -5.5, "upper_mark_eV": -4.0}}, "states_at_the_fermi_level_per_eV_per_atom": 0.86, "mean_states_per_eV_per_atom_in_ranges_from_the_fermi_level": {"−1.5 to 0 eV": 0.47, "−0.3 to 0 eV": 0.75, "0 to 0.3 eV": 0.76, "0 to 1.5 eV": 0.82}, "shares_at_the_fermi_level_percent": {"Ba 5d": 33, "Y 4d": 31, "Au 5d": 5, "the rest": 31}, "states_at_the_fermi_level_per_eV_per_atom_of_its_element": {"Ba 5d": 1.15, "Y 4d": 1.08, "Au 5d": 0.079}}, "ground_state": {"method": "r²SCAN", "program": "our DFT code", "energy_above_hull_meV_per_atom": 62, "magnetic_order": "none"}, "notes_on_the_results": {"notes": ["Within 1.5 eV of the Fermi level the density of states, per eV and atom and averaged over about 0.1 eV, is highest (1.32) at +1.25 eV. It stays above half of that from +0.88 to +1.48 eV. Within 1.5 eV of the Fermi level it is lowest (0.13) at the lower end of that range."]}, "run_times": {"this_property": ["Our DFT code, r²SCAN single point with density of states, 2 runs (4 atoms, 500 k-points, 2,916-point k-mesh for the density of states): 22 to 26 s each on 4 vCPUs (AMD EPYC).", "Of these, the runs added for the analysis of the shells (methods run: r²SCAN) used 88 vCPU-seconds.", "Of these, the runs added for the analysis of the Fermi level (methods run: r²SCAN) used 1.7 vCPU-minutes.", "A calculation may also rest on runs that weren't added for it."]}}